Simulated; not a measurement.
{"series": "SiH3CH3* → SiH2CH3* + H* on NiSi₂(111)", "what_changes": "the layer that covers the face", "about": "These values are gathered from the members' own records, and the series may have further members that aren't given here. A pair of members is compared in the methods that have both. The methods disagree on it if two put it in opposite orders, each by more than any stated margin, and it's otherwise too close to tell if one is within that margin. Signs are counted likewise. A percentage is null where the mean size is within the margin. Agreement between methods doesn't show that they're right.", "quantities": [{"quantity": "the top above the free molecule, in eV", "methods_and_checks": ["Plane-wave PAW DFT. rev-vdW-DF2 made the structures and vibrations, from starts that learned potentials proposed, and r²SCAN+rVV10, optB88-vdW and RPBE are single points on those structures. optB88-vdW is close kin to rev-vdW-DF2, so their agreement shows little. RPBE has no dispersion, so it binds large fragments too weakly, to the slab and to each other. A star marks what is adsorbed. Energies are electronic, with no zero-point energy unless they say so. PET-MAD ran with D3 dispersion. A covered cell keeps its whole layer, and no barrier to getting through that is counted. Against 15 barriers of small molecules on Ru, Rh, Ir and NiAl, derived from measurements (three are those of functionals that match molecular beams, one of them RPBE), the mean absolute error was 0.41 eV (46% of the mean size) in rev-vdW-DF2, 0.50 (55%) in r²SCAN+rVV10, 0.35 (39%) in optB88-vdW and 0.16 (18%) in RPBE. On average rev-vdW-DF2 put the 7 from the gas 0.56 eV (77%) too low, the 5 splittings on the surface 0.29 eV (31%) too low and the 3 recombinations 0.28 eV (22%) too high. In rev-vdW-DF2, 29 differences between them of over 0.2 eV (0.87 on average) were 58% off, and 86% had the right sign. So rev-vdW-DF2 missed our pass mark (0.2 eV and 25%, with differences under 50% off and 85% right in sign). RPBE met it. Trends between faces are barely tested. No measured case had a halogen, a precursor or a large ligand, or was on Mo or a silicide. That check is of clean faces. Among spectators only two values were checked, water's binding among O on Ru and CO's barrier to burning among O on Rh (with 0.44 of a layer, against the measured 0.5), and the mean absolute error was 0.18 eV (20% of the mean size) in rev-vdW-DF2, 0.33 (37%) in r²SCAN+rVV10, 0.18 (21%) in optB88-vdW and 0.27 (30%) in RPBE. These are too few for a pass."], "members": [{"member": "none", "rev-vdW-DF2": 0.46, "r²SCAN+rVV10": 0.4, "optB88-vdW": 0.47, "RPBE": 1.02}, {"member": "PF3*, 2 in the cell, or 1.7 a nm²", "note": "Its own record lists doubts.", "r²SCAN+rVV10": 0.44, "RPBE": 1.24}, {"member": "CH2CHCH2*, 6 in the cell, or 5.2 a nm²", "note": "Its own record lists doubts. ", "rev-vdW-DF2": 1.09, "r²SCAN+rVV10": 0.86, "optB88-vdW": 1.17, "RPBE": 2.32}, {"member": "CH3*, 6 in the cell, or 5.2 a nm²", "rev-vdW-DF2": 0.61, "r²SCAN+rVV10": 0.52, "optB88-vdW": 0.6, "RPBE": 1.5}, {"member": "CO*, 9 in the cell, or 7.8 a nm²", "note": "Its own record lists doubts. ", "r²SCAN+rVV10": 0.13, "optB88-vdW": 0.03, "RPBE": 1.16}, {"member": "Cl*, 11 in the cell, or 9.5 a nm²", "note": "Its own record lists doubts. ", "rev-vdW-DF2": 1.45, "r²SCAN+rVV10": 1.54, "optB88-vdW": 1.44, "RPBE": 2.78}, {"member": "Ni*, 18 in the cell, or 15.6 a nm²", "rev-vdW-DF2": -1.57, "r²SCAN+rVV10": -1.97, "optB88-vdW": -1.29, "RPBE": -0.78}, {"member": "Si*, 18 in the cell, or 15.6 a nm²", "note": "Its own record lists doubts.", "rev-vdW-DF2": 0.57, "r²SCAN+rVV10": 0.62, "optB88-vdW": 0.56, "RPBE": 1.16}]}]}